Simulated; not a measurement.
{"series": "Core levels after adsorption of SiH2Cl2 on monoclinic ZrO₂(-111)", "what_changes": "how the surface is ended", "about": "These values are gathered from the members' own records, and the series may have further members that aren't given here. A pair of members is compared in the methods that have both. The methods disagree on it if two put it in opposite orders, each by more than any stated margin, and it's otherwise too close to tell if one is within that margin. Signs are counted likewise. A percentage is null where the mean size is within the margin. Agreement between methods doesn't show that they're right.", "quantities": [{"quantity": "Si 2p3/2 binding energy from the clean face's vacuum level, in eV", "methods_and_checks": ["Plane-wave PAW DFT in VASP 6.6.1, as the difference of total energies with and without a core hole, corrected on a surface for the hole's periodic images. Each functional takes the same structure, which r²SCAN+rVV10 in our DFT code relaxed, mostly from a learned potential's proposal. Each element's binding energies are tied to one measured line, so the functionals' agreement on their size shows little, and it's their changes between members that test them. The runs have a frozen core, and on our test molecules r²SCAN's 2p shifts of Al, Si, P and S were on average 6 to 7% larger than all-electron PySCF's, by up to 0.6 eV, and some metals' were off by as large a share or more. A small shift whose initial- and final-state parts nearly cancel can be off by a larger one. A member with unlike atoms of an element gives the sort that its note names. Unless the quantity names an element, that atom can be of another element from one member to the next, as the one that binds comes first. Outside metals each face has its own zero, its vacuum level, so a change of binding energy between faces includes that of their potentials, and spectra wouldn't show it as it stands. Members can differ in their site and coverage, and their own records have the known errors."], "members": [{"member": "bare monoclinic ZrO₂(-111)", "note": "2p3/2 of Si in SiH2Cl2, bonded to 2 H and 2 Cl, and to O of the surface; its sort is unchecked against measurements", "r²SCAN": 106.94, "HSE06": 107.04, "PBEsol": 106.79}, {"member": "hydroxylated monoclinic ZrO₂(-111), with 4.5 bridging OH per nm²", "note": "2p3/2 of Si in SiH2Cl2, bonded to 2 H and 2 Cl, and to 2 O of the surface; its sort is unchecked against measurements", "r²SCAN": 106.27, "HSE06": 106.37, "PBEsol": 106.11}], "agreement": {"margin": 0.1, "all methods": {"on_each_member's_sign": {"agree": 2, "disagree": 0}, "on_each_pair's_order": {"agree": 1, "disagree": 0}}, "HSE06 against r²SCAN": {"on_each_member's_sign": {"agree": 2, "disagree": 0}, "on_each_pair's_order": {"agree": 1, "disagree": 0}, "mean_difference": 0.1, "mean_absolute_difference_as_percent_of_the_mean_size": 0.1, "mean_absolute_difference_in_changes_between_members_as_percent_of_their_mean_size": 0.0}, "PBEsol against r²SCAN": {"on_each_member's_sign": {"agree": 2, "disagree": 0}, "on_each_pair's_order": {"agree": 1, "disagree": 0}, "mean_difference": -0.155, "mean_absolute_difference_as_percent_of_the_mean_size": 0.1, "mean_absolute_difference_in_changes_between_members_as_percent_of_their_mean_size": 1.5}}}, {"quantity": "shift from free SiH2Cl2's Si bonded to 2 H and 2 Cl, in eV", "methods_and_checks": ["Plane-wave PAW DFT in VASP 6.6.1, as the difference of total energies with and without a core hole, corrected on a surface for the hole's periodic images. Each functional takes the same structure, which r²SCAN+rVV10 in our DFT code relaxed, mostly from a learned potential's proposal. Each element's binding energies are tied to one measured line, so the functionals' agreement on their size shows little, and it's their changes between members that test them. The runs have a frozen core, and on our test molecules r²SCAN's 2p shifts of Al, Si, P and S were on average 6 to 7% larger than all-electron PySCF's, by up to 0.6 eV, and some metals' were off by as large a share or more. A small shift whose initial- and final-state parts nearly cancel can be off by a larger one. A member with unlike atoms of an element gives the sort that its note names. Unless the quantity names an element, that atom can be of another element from one member to the next, as the one that binds comes first. Outside metals each face has its own zero, its vacuum level, so a change of binding energy between faces includes that of their potentials, and spectra wouldn't show it as it stands. Members can differ in their site and coverage, and their own records have the known errors."], "members": [{"member": "bare monoclinic ZrO₂(-111)", "note": "2p3/2 of Si in SiH2Cl2, bonded to 2 H and 2 Cl, and to O of the surface; counted from free SiH2Cl2's Si bonded to 2 H and 2 Cl; its sort is unchecked against measurements", "r²SCAN": -1.91, "HSE06": -1.84, "PBEsol": -1.95}, {"member": "hydroxylated monoclinic ZrO₂(-111), with 4.5 bridging OH per nm²", "note": "2p3/2 of Si in SiH2Cl2, bonded to 2 H and 2 Cl, and to 2 O of the surface; counted from free SiH2Cl2's Si bonded to 2 H and 2 Cl; its sort is unchecked against measurements", "r²SCAN": -2.58, "HSE06": -2.52, "PBEsol": -2.63}], "agreement": {"margin": 0.1, "all methods": {"on_each_member's_sign": {"agree": 2, "disagree": 0}, "on_each_pair's_order": {"agree": 1, "disagree": 0}}, "HSE06 against r²SCAN": {"on_each_member's_sign": {"agree": 2, "disagree": 0}, "on_each_pair's_order": {"agree": 1, "disagree": 0}, "mean_difference": 0.065, "mean_absolute_difference_as_percent_of_the_mean_size": 2.9, "mean_absolute_difference_in_changes_between_members_as_percent_of_their_mean_size": 1.5}, "PBEsol against r²SCAN": {"on_each_member's_sign": {"agree": 2, "disagree": 0}, "on_each_pair's_order": {"agree": 1, "disagree": 0}, "mean_difference": -0.045, "mean_absolute_difference_as_percent_of_the_mean_size": 2.0, "mean_absolute_difference_in_changes_between_members_as_percent_of_their_mean_size": 1.5}}}, {"quantity": "Cl 2p3/2 binding energy from the clean face's vacuum level, in eV", "methods_and_checks": ["Plane-wave PAW DFT in VASP 6.6.1, as the difference of total energies with and without a core hole, corrected on a surface for the hole's periodic images. Each functional takes the same structure, which r²SCAN+rVV10 in our DFT code relaxed, mostly from a learned potential's proposal. Each element's binding energies are tied to one measured line, so the functionals' agreement on their size shows little, and it's their changes between members that test them. The runs have a frozen core, and on our test molecules r²SCAN's 2p shifts of Al, Si, P and S were on average 6 to 7% larger than all-electron PySCF's, by up to 0.6 eV, and some metals' were off by as large a share or more. A small shift whose initial- and final-state parts nearly cancel can be off by a larger one. A member with unlike atoms of an element gives the sort that its note names. Unless the quantity names an element, that atom can be of another element from one member to the next, as the one that binds comes first. Outside metals each face has its own zero, its vacuum level, so a change of binding energy between faces includes that of their potentials, and spectra wouldn't show it as it stands. Members can differ in their site and coverage, and their own records have the known errors."], "members": [{"member": "bare monoclinic ZrO₂(-111)", "note": "2p3/2 of Cl in SiH2Cl2, bonded to Si, and to Zr of the surface; its sort is unchecked against measurements", "r²SCAN": 204.43, "HSE06": 204.44, "PBEsol": 204.42}, {"member": "hydroxylated monoclinic ZrO₂(-111), with 4.5 bridging OH per nm²", "note": "2p3/2 of Cl in SiH2Cl2, bonded to Si, and to Zr of the surface; its sort is unchecked against measurements", "r²SCAN": 203.1, "HSE06": 203.09, "PBEsol": 203.17}], "agreement": {"margin": 0.1, "all methods": {"on_each_member's_sign": {"agree": 2, "disagree": 0}, "on_each_pair's_order": {"agree": 1, "disagree": 0}}, "HSE06 against r²SCAN": {"on_each_member's_sign": {"agree": 2, "disagree": 0}, "on_each_pair's_order": {"agree": 1, "disagree": 0}, "mean_difference": 0.0, "mean_absolute_difference_as_percent_of_the_mean_size": 0.0, "mean_absolute_difference_in_changes_between_members_as_percent_of_their_mean_size": 1.5}, "PBEsol against r²SCAN": {"on_each_member's_sign": {"agree": 2, "disagree": 0}, "on_each_pair's_order": {"agree": 1, "disagree": 0}, "mean_difference": 0.03, "mean_absolute_difference_as_percent_of_the_mean_size": 0.0, "mean_absolute_difference_in_changes_between_members_as_percent_of_their_mean_size": 6.0}}}, {"quantity": "shift from free SiH2Cl2's Cl bonded to Si, in eV", "methods_and_checks": ["Plane-wave PAW DFT in VASP 6.6.1, as the difference of total energies with and without a core hole, corrected on a surface for the hole's periodic images. Each functional takes the same structure, which r²SCAN+rVV10 in our DFT code relaxed, mostly from a learned potential's proposal. Each element's binding energies are tied to one measured line, so the functionals' agreement on their size shows little, and it's their changes between members that test them. The runs have a frozen core, and on our test molecules r²SCAN's 2p shifts of Al, Si, P and S were on average 6 to 7% larger than all-electron PySCF's, by up to 0.6 eV, and some metals' were off by as large a share or more. A small shift whose initial- and final-state parts nearly cancel can be off by a larger one. A member with unlike atoms of an element gives the sort that its note names. Unless the quantity names an element, that atom can be of another element from one member to the next, as the one that binds comes first. Outside metals each face has its own zero, its vacuum level, so a change of binding energy between faces includes that of their potentials, and spectra wouldn't show it as it stands. Members can differ in their site and coverage, and their own records have the known errors."], "members": [{"member": "bare monoclinic ZrO₂(-111)", "note": "2p3/2 of Cl in SiH2Cl2, bonded to Si, and to Zr of the surface; counted from free SiH2Cl2's Cl bonded to Si; its sort is unchecked against measurements", "r²SCAN": -2.02, "HSE06": -1.99, "PBEsol": -2.03}, {"member": "hydroxylated monoclinic ZrO₂(-111), with 4.5 bridging OH per nm²", "note": "2p3/2 of Cl in SiH2Cl2, bonded to Si, and to Zr of the surface; counted from free SiH2Cl2's Cl bonded to Si; its sort is unchecked against measurements", "r²SCAN": -3.35, "HSE06": -3.35, "PBEsol": -3.28}], "agreement": {"margin": 0.1, "all methods": {"on_each_member's_sign": {"agree": 2, "disagree": 0}, "on_each_pair's_order": {"agree": 1, "disagree": 0}}, "HSE06 against r²SCAN": {"on_each_member's_sign": {"agree": 2, "disagree": 0}, "on_each_pair's_order": {"agree": 1, "disagree": 0}, "mean_difference": 0.015, "mean_absolute_difference_as_percent_of_the_mean_size": 0.6, "mean_absolute_difference_in_changes_between_members_as_percent_of_their_mean_size": 2.3}, "PBEsol against r²SCAN": {"on_each_member's_sign": {"agree": 2, "disagree": 0}, "on_each_pair's_order": {"agree": 1, "disagree": 0}, "mean_difference": 0.03, "mean_absolute_difference_as_percent_of_the_mean_size": 1.5, "mean_absolute_difference_in_changes_between_members_as_percent_of_their_mean_size": 6.0}}}, {"quantity": "shift from the substrate's own line, of a surface atom that the species has changed, in eV", "methods_and_checks": ["Plane-wave PAW DFT in VASP 6.6.1, as the difference of total energies with and without a core hole, corrected on a surface for the hole's periodic images. Each functional takes the same structure, which r²SCAN+rVV10 in our DFT code relaxed, mostly from a learned potential's proposal. Each element's binding energies are tied to one measured line, so the functionals' agreement on their size shows little, and it's their changes between members that test them. The runs have a frozen core, and on our test molecules r²SCAN's 2p shifts of Al, Si, P and S were on average 6 to 7% larger than all-electron PySCF's, by up to 0.6 eV, and some metals' were off by as large a share or more. A small shift whose initial- and final-state parts nearly cancel can be off by a larger one. A member with unlike atoms of an element gives the sort that its note names. Unless the quantity names an element, that atom can be of another element from one member to the next, as the one that binds comes first. Outside metals each face has its own zero, its vacuum level, so a change of binding energy between faces includes that of their potentials, and spectra wouldn't show it as it stands. Members can differ in their site and coverage, and their own records have the known errors."], "members": [{"member": "bare monoclinic ZrO₂(-111)", "note": "3d5/2 of surface Zr bonded to 6 O, and to Cl of the species; its sort is unchecked against measurements", "r²SCAN": 0.1, "HSE06": 0.12, "PBEsol": 0.08}, {"member": "hydroxylated monoclinic ZrO₂(-111), with 4.5 bridging OH per nm²", "note": "3d5/2 of surface Zr bonded to 6 O, and to Cl of the species; its sort is unchecked against measurements", "r²SCAN": 0.13, "HSE06": 0.13, "PBEsol": 0.12}], "agreement": {"margin": 0.1, "all methods": {"on_each_member's_sign": {"agree": 1, "disagree": 0, "too_close_to_tell": 1}, "on_each_pair's_order": {"agree": 0, "disagree": 0, "too_close_to_tell": 1}}, "HSE06 against r²SCAN": {"on_each_member's_sign": {"agree": 1, "disagree": 0, "too_close_to_tell": 1}, "on_each_pair's_order": {"agree": 0, "disagree": 0, "too_close_to_tell": 1}, "mean_difference": 0.01, "mean_absolute_difference_as_percent_of_the_mean_size": 8.7, "mean_absolute_difference_in_changes_between_members_as_percent_of_their_mean_size": null}, "PBEsol against r²SCAN": {"on_each_member's_sign": {"agree": 1, "disagree": 0, "too_close_to_tell": 1}, "on_each_pair's_order": {"agree": 0, "disagree": 0, "too_close_to_tell": 1}, "mean_difference": -0.015, "mean_absolute_difference_as_percent_of_the_mean_size": 13.0, "mean_absolute_difference_in_changes_between_members_as_percent_of_their_mean_size": null}}}]}